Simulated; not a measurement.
{"series": "Guests making the same hops into vacancies of amorphous Ni₆₀Nb₄₀, in which only the guest changes", "guest": "Sb", "host": "amorphous Ni₆₀Nb₄₀", "what": "One Sb atom on a site of Nb or Ni, hopping into a vacancy of that site's element beside it. A real glass needn't diffuse by vacancies, which can close up, above all when it's warm.", "method": "Plane-wave PAW DFT in our DFT code, in neutral cells at the host's own lattice, with a Gaussian smearing of 0.1 eV and no vibrational terms. r²SCAN relaxed the atoms to about 0.025 eV/Å, and ran climbing-image elastic bands to 0.06, at the one k-point (¼, ¼, ¼) and without the program's default test that a top has only one unstable direction. Its energies are single points with a search for lower electronic states, on a shifted 2×2×2 mesh, with a smooth cutoff centred on 510 eV, and are extrapolated to no smearing. PBEsol and RPBE have the same structures, scaled to the host's volume in that functional, with no relaxation or search of their own, so a very low barrier can come out negative. They start from r²SCAN's state, or for a foreign guest from V to Ni afresh, with a moment on it.", "search": "The learned potential PET-MAD-S 1.6 tried 96 random vacancies, each with up to three of its nearest like atoms. 64 stayed open at both ends of a hop with a barrier, and each took its easiest such hop. r²SCAN ran 12 of them for the host's own atom, and these are among those that it confirmed. So they aren't a fair sample of all its sites, and probably favour that atom over a guest. A guest starts from that atom's band. The potential also relaxed three bowed paths for it, and r²SCAN ran the lowest that went another way, if that was about as low. Other neighbours' hops, and the vacancy's way back round the guest, weren't tried.", "definitions": "The substitution energy is that of exchanging a host atom for the guest, with both elements as reservoirs. It and the binding count from any lower state to which the host relaxed once its atom was put back (host_settled_by_eV). A vacancy's formation energy is against its own element too. The binding is positive where the guest makes the vacancy cheaper to form. The barrier is the path's top over its start. The activation over the host's own atom is the guest's barrier, less that atom's on the same hop and less the binding. An element's reference is its crystal, relaxed in each functional: rhombohedral Sb; body-centred cubic Nb; face-centred cubic Ni (μB an atom: 0.7 in r²SCAN, 0.6 in PBEsol, 0.7 in RPBE). A rate is (kT/h) exp(−barrier/kT), with that prefactor assumed, for a guest that is already at the start. It ignores the hop back, and so is no rate of diffusion. Neighbours lie within 0.45 Å of the sum of the two covalent radii. Charges and volumes are Bader's, and are null where the program warned of unstable basins at or beside the guest, and for Be, whose charges proved erratic. Moments are Hirshfeld's, and in a host that is otherwise no magnet a small one on the cell alone may be an artefact. atoms_near lists those within 3.6 Å of the guest, by their x, y and z from it in Å. band is at the one k-point, and gives each image's distance of the guest from its start in Å, and its energy in eV. Of the other bands, an unfinished one was usually stopped as too high, so its top is no saddle, and one to no well ends under 0.05 eV below its top. band's_warnings are the program's own codes. estimated_change_at_a_relaxed_volume_eV comes from the pressures and the bulk modulus, and isn't included in any value.", "lab_check": "This missed its check. In 14 cases in glasses of metals alone, changes between guests in the main method's mean activation over the host's own atom were set against those in measured activation energies of diffusion (Hahn et al., 1987; Dörner and Mehrer, 1991; Sharma et al., 1994; Faupel et al., 2003). They were off by a mean of 0.28 eV, or 99% of their measured size, and 3 of the 6 over 0.3 eV had the right sign. No barrier, binding, substitution energy or vacancy's energy was checked by itself.", "known_errors": "Sites differ, and one guest's barriers in one host scatter by a median 60% of their mean. A missed path leaves a barrier too high. Twice as many bowed paths from another seed moved 48 barriers by a mean of 0.000 eV (0.0% of their mean size). Going from the one k-point to the mesh moved 1309 barriers of voids and vacancies by a mean of 0.05 eV (5% of their mean size), and a 3×3×3 mesh then moved 16 voids' barriers by a mean of 0.02 eV (1% of their mean size). VASP's r²SCAN, on the same structures, differed from 23 barriers by a mean of 0.005 eV (0.5% of their mean size). The test of a top's order left 13 voids' barriers unchanged, 12 of them in metallic glasses. Three more, in trial cells of nitrides, gave no comparison, as the repeat found a lower start. No larger cell was tried.", "the_host": {"cells": "3 periodic cells with no surface, chosen from four or five for a low energy and no strong Bragg peak, though so small a cell can be partly ordered or demixed. Learned potentials quenched them from the melt (NEP89, under 1 GPa, at about 1, 2 and 6 K/ps). The learned PET-MAD-S 1.6 annealed each briefly and kept whichever of 580 or more local disturbances, swaps of unlike atoms among them, lowered it, and r²SCAN relaxed it to about zero stress. Such a glass can still settle further, and a deposited film can be more porous, less pure or crystalline.", "atoms_in_a_cell": {"Nb": 40, "Ni": 60}, "in_r²SCAN_without_spin": {"density_g_cm3": 8.9, "one_cell's_rough_bulk_modulus_GPa": 210, "states_at_the_Fermi_level_per_eV_and_atom": 0.9, "mean_Bader_charges_e": {"Nb": 0.94, "Ni": -0.62}}}, "over_the_hops": {"on_Nb_sites": {"substitution_energy_eV": {"count": 2, "mean": {"r²SCAN": -0.02, "PBEsol": -0.1, "RPBE": 0.06}, "r²SCAN's_range": [-0.22, 0.19], "r²SCAN's_standard_error": 0.2, "methods'_agreement_beyond_0.05_eV": {"on_each_member's_sign": {"agree": 2, "disagree": 0}, "on_each_pair's_order": {"agree": 1, "disagree": 0}}}, "binding_to_the_vacancy_eV": {"count": 1, "mean": {"r²SCAN": -0.02, "PBEsol": 0.01, "RPBE": 0.03}, "methods'_agreement_beyond_0.05_eV": {"on_each_member's_sign": {"agree": 0, "disagree": 0, "too_close_to_tell": 1}}}, "barrier_eV": {"count": 1, "mean": {"r²SCAN": 0.41, "PBEsol": 0.44, "RPBE": 0.44}, "methods'_agreement_beyond_0.05_eV": {"on_each_member's_sign": {"agree": 1, "disagree": 0}}}, "activation_over_the_host's_own_atom_eV": {"count": 1, "mean": {"r²SCAN": -0.34, "PBEsol": -0.4, "RPBE": -0.37}, "methods'_agreement_beyond_0.05_eV": {"on_each_member's_sign": {"agree": 1, "disagree": 0}}}}, "on_Ni_sites": {"substitution_energy_eV": {"count": 2, "mean": {"r²SCAN": 0.61, "PBEsol": 0.61, "RPBE": 0.69}, "r²SCAN's_range": [0.52, 0.7], "r²SCAN's_standard_error": 0.09, "methods'_agreement_beyond_0.05_eV": {"on_each_member's_sign": {"agree": 2, "disagree": 0}, "on_each_pair's_order": {"agree": 1, "disagree": 0}}}, "binding_to_the_vacancy_eV": {"count": 2, "mean": {"r²SCAN": 0.47, "PBEsol": 0.46, "RPBE": 0.43}, "r²SCAN's_range": [0.38, 0.55], "r²SCAN's_standard_error": 0.09, "methods'_agreement_beyond_0.05_eV": {"on_each_member's_sign": {"agree": 2, "disagree": 0}, "on_each_pair's_order": {"agree": 1, "disagree": 0}}}, "barrier_eV": {"count": 2, "mean": {"r²SCAN": 0.16, "PBEsol": 0.12, "RPBE": 0.07}, "r²SCAN's_range": [0.11, 0.22], "r²SCAN's_standard_error": 0.06, "methods'_agreement_beyond_0.05_eV": {"on_each_member's_sign": {"agree": 1, "disagree": 0, "too_close_to_tell": 1}, "on_each_pair's_order": {"agree": 1, "disagree": 0}}}, "activation_over_the_host's_own_atom_eV": {"count": 2, "mean": {"r²SCAN": -0.63, "PBEsol": -0.64, "RPBE": -0.59}, "r²SCAN's_range": [-0.81, -0.46], "r²SCAN's_standard_error": 0.18, "methods'_agreement_beyond_0.05_eV": {"on_each_member's_sign": {"agree": 2, "disagree": 0}, "on_each_pair's_order": {"agree": 1, "disagree": 0}}}}}, "hops": [{"hop": 1, "cell": 1, "between_sites_of": "Nb", "no_barrier": "Beside this guest, a host atom (Nb) moved into the vacancy, so the guest doesn't make this hop.", "no_binding": "The vacancy didn't stay open beside this guest.", "substitution_energy_eV": {"r²SCAN": -0.22, "PBEsol": -0.32, "RPBE": -0.12}, "barrier_of_the_host's_own_atom_eV": {"r²SCAN": 0.83, "PBEsol": 0.89, "RPBE": 0.91}, "vacancy's_formation_energy_with_no_guest_eV": {"r²SCAN": 2.83, "PBEsol": 2.92, "RPBE": 2.54}, "in_r²SCAN": {"with_no_vacancy": {"distance_from_the_site_Å": 0.1, "neighbours": {"Nb": {"count": 8, "shortest_Å": 2.89, "mean_Å": 3.01}, "Ni": {"count": 6, "shortest_Å": 2.74, "mean_Å": 2.9}}, "charge_e": -0.54, "volume_Å³": 21.6, "moment_μB": 0.0}, "at_the_start": {"neighbours": {"Nb": {"count": 8, "shortest_Å": 2.83, "mean_Å": 3.04}, "Ni": {"count": 6, "shortest_Å": 2.7, "mean_Å": 2.89}}, "charge_e": -0.51, "volume_Å³": 21.9, "moment_μB": 0.0, "atoms_near": "Ni 2.03 -0.67 1.65; Nb 0.09 1.00 -2.65; Ni 1.43 -2.49 -0.09; Ni 2.22 1.78 -0.54; Nb -0.31 -2.16 1.91; Ni 0.41 -1.83 -2.22; Ni -1.79 -0.66 -2.28; Ni -2.21 1.59 -1.20; Nb -2.93 -0.52 0.25; Nb 1.38 1.93 1.89; Nb -1.89 1.90 1.52; Nb 2.79 -0.55 -1.24; Nb -1.29 -2.81 -0.68; Ni 0.19 0.21 3.19; Nb -0.24 3.21 -0.24"}}}, {"hop": 2, "cell": 1, "between_sites_of": "Nb", "barrier_eV": {"r²SCAN": 0.41, "PBEsol": 0.44, "RPBE": 0.44}, "end_over_start_eV": {"r²SCAN": -0.07, "PBEsol": -0.01, "RPBE": 0.02}, "substitution_energy_eV": {"r²SCAN": 0.19, "PBEsol": 0.12, "RPBE": 0.24}, "binding_to_the_vacancy_eV": {"r²SCAN": -0.02, "PBEsol": 0.01, "RPBE": 0.03}, "activation_over_the_host's_own_atom_eV": {"r²SCAN": -0.34, "PBEsol": -0.4, "RPBE": -0.37}, "barrier_of_the_host's_own_atom_eV": {"r²SCAN": 0.77, "PBEsol": 0.83, "RPBE": 0.78}, "vacancy's_formation_energy_with_no_guest_eV": {"r²SCAN": 2.2, "PBEsol": 2.27, "RPBE": 2.02}, "log10_of_the_hop's_rate_per_s": {"100 °C": {"r²SCAN": 7.3, "PBEsol": 6.9, "RPBE": 6.9, "spread": 0.4}, "400 °C": {"r²SCAN": 10.0, "PBEsol": 9.8, "RPBE": 9.9, "spread": 0.2}}, "in_r²SCAN": {"with_no_vacancy": {"distance_from_the_site_Å": 0.2, "neighbours": {"Nb": {"count": 5, "shortest_Å": 2.82, "mean_Å": 3.04}, "Ni": {"count": 8, "shortest_Å": 2.49, "mean_Å": 2.69}}, "charge_e": -0.11, "volume_Å³": 19.1, "moment_μB": 0.0}, "at_the_start": {"neighbours": {"Nb": {"count": 3, "shortest_Å": 2.8, "mean_Å": 2.92}, "Ni": {"count": 9, "shortest_Å": 2.47, "mean_Å": 2.75}}, "charge_e": -0.03, "volume_Å³": 19.4, "moment_μB": 0.0, "atoms_near": "Ni 0.14 -1.93 -1.53; Ni 1.56 0.30 -1.97; Ni 1.43 -0.20 2.15; Ni -0.95 -0.49 2.43; Ni 2.10 -1.74 -0.23; Nb -2.77 0.15 0.42; Ni 0.90 2.68 -0.10; Ni -1.67 -2.22 0.88; Ni -1.54 2.51 -0.30; Nb -0.55 2.13 2.00; Nb 2.89 0.68 0.27; Ni -2.21 -1.39 -1.61; Ni -0.55 -0.07 -3.09; Ni -2.39 1.16 -2.17; Nb 0.15 2.47 -2.53"}, "at_the_top": {"neighbours": {"Nb": {"count": 3, "shortest_Å": 3.11, "mean_Å": 3.18}, "Ni": {"count": 5, "shortest_Å": 2.38, "mean_Å": 2.48}}, "charge_e": 0.07, "volume_Å³": 21.2, "moment_μB": 0.0, "atoms_near": "Ni -1.27 0.56 1.93; Ni 1.91 -0.71 -1.25; Ni -0.22 -0.68 -2.38; Ni 1.21 1.29 1.88; Ni -2.20 -1.25 0.49; Nb 2.48 1.82 -0.50; Nb -2.86 1.19 -0.41; Ni 1.10 1.43 -2.62; Ni 3.09 -0.37 0.85; Ni 0.54 -3.07 -1.04; Nb -0.70 3.03 1.11; Ni -0.91 -3.20 1.03; Ni -2.57 -0.23 -2.44; Nb -1.85 -2.60 -1.62; Nb 1.80 -0.88 2.98"}, "moving_most_across_the_top": "the guest", "at_the_end": {"neighbours": {"Nb": {"count": 4, "shortest_Å": 3.05, "mean_Å": 3.18}, "Ni": {"count": 8, "shortest_Å": 2.41, "mean_Å": 2.63}}, "charge_e": 0.05, "volume_Å³": 19.8, "moment_μB": 0.0}, "jump_Å": 2.33, "neighbours_left_behind": 7, "other_atoms_that_moved_over_1_Å": [], "band": [[0.0, 0.0], [0.2, 0.04], [0.5, 0.15], [0.9, 0.24], [1.4, 0.35], [2.0, 0.11], [2.3, -0.04]], "moved_with_spin": false, "rise_in_the_cell's_pressure_from_start_to_top_GPa": 0.53, "estimated_change_at_a_relaxed_volume_eV": {"barrier": 0.02}}}, {"hop": 3, "cell": 2, "between_sites_of": "Ni", "barrier_eV": {"r²SCAN": 0.11, "PBEsol": 0.05, "RPBE": 0.04}, "end_over_start_eV": {"r²SCAN": -0.96, "PBEsol": -1.0, "RPBE": -0.86}, "substitution_energy_eV": {"r²SCAN": 0.52, "PBEsol": 0.55, "RPBE": 0.6}, "binding_to_the_vacancy_eV": {"r²SCAN": 0.55, "PBEsol": 0.53, "RPBE": 0.49}, "activation_over_the_host's_own_atom_eV": {"r²SCAN": -0.81, "PBEsol": -0.83, "RPBE": -0.74}, "barrier_of_the_host's_own_atom_eV": {"r²SCAN": 0.36, "PBEsol": 0.36, "RPBE": 0.3}, "vacancy's_formation_energy_with_no_guest_eV": {"r²SCAN": 2.02, "PBEsol": 2.16, "RPBE": 1.91}, "log10_of_the_hop's_rate_per_s": {"100 °C": {"r²SCAN": 11.4, "PBEsol": 12.2, "RPBE": 12.3, "spread": 0.9}, "400 °C": {"r²SCAN": 12.3, "PBEsol": 12.7, "RPBE": 12.8, "spread": 0.5}}, "in_r²SCAN": {"with_no_vacancy": {"distance_from_the_site_Å": 0.1, "neighbours": {"Nb": {"count": 6, "shortest_Å": 2.72, "mean_Å": 2.91}, "Ni": {"count": 5, "shortest_Å": 2.49, "mean_Å": 2.57}}, "charge_e": -0.5, "volume_Å³": 19.8, "moment_μB": 0.0}, "at_the_start": {"neighbours": {"Nb": {"count": 6, "shortest_Å": 2.73, "mean_Å": 2.95}, "Ni": {"count": 4, "shortest_Å": 2.41, "mean_Å": 2.57}}, "charge_e": -0.5, "volume_Å³": 21.8, "moment_μB": 0.0, "atoms_near": "Ni 1.82 0.72 1.40; Ni -1.31 1.39 -1.71; Ni 2.41 0.49 -0.93; Ni 0.85 2.29 -1.10; Nb 0.57 -0.87 -2.52; Nb -2.50 0.92 0.92; Nb -1.41 -2.46 0.01; Nb -0.48 -1.23 2.57; Nb 0.25 2.77 1.22; Ni -0.36 1.28 2.95; Nb -2.31 -0.66 -2.43"}, "at_the_top": {"neighbours": {"Nb": {"count": 4, "shortest_Å": 2.69, "mean_Å": 2.84}, "Ni": {"count": 4, "shortest_Å": 2.37, "mean_Å": 2.67}}, "charge_e": -0.39, "volume_Å³": 21.7, "moment_μB": 0.0, "atoms_near": "Ni 1.44 1.32 1.34; Ni 2.10 1.02 -1.01; Nb 0.18 -0.36 -2.66; Ni -1.42 1.64 -1.62; Nb -1.93 -2.00 -0.05; Nb -0.90 -0.78 2.55; Ni 0.54 2.81 -1.07; Nb -2.64 1.33 0.78; Ni 0.44 -2.83 -1.49; Ni 3.05 -0.65 1.05; Ni -0.77 1.76 2.88; Nb -0.13 3.28 1.18; Ni -0.03 -3.43 0.90; Nb 2.83 -1.33 -1.70"}, "moving_most_across_the_top": "the guest", "at_the_end": {"neighbours": {"Nb": {"count": 6, "shortest_Å": 2.78, "mean_Å": 2.97}, "Ni": {"count": 6, "shortest_Å": 2.52, "mean_Å": 2.64}}, "charge_e": -0.45, "volume_Å³": 20.2, "moment_μB": 0.0}, "jump_Å": 1.92, "neighbours_left_behind": 5, "other_atoms_that_moved_over_1_Å": [], "band": [[0.0, 0.0], [0.3, 0.09], [0.7, 0.15], [1.0, 0.02], [1.7, -0.62], [1.9, -0.8], [1.9, -0.83]], "moved_with_spin": false, "rise_in_the_cell's_pressure_from_start_to_top_GPa": -0.14, "estimated_change_at_a_relaxed_volume_eV": {"barrier": 0.01}}}, {"hop": 4, "cell": 3, "between_sites_of": "Ni", "barrier_eV": {"r²SCAN": 0.22, "PBEsol": 0.19, "RPBE": 0.11}, "end_over_start_eV": {"r²SCAN": -0.69, "PBEsol": -0.69, "RPBE": -0.65}, "substitution_energy_eV": {"r²SCAN": 0.7, "PBEsol": 0.66, "RPBE": 0.78}, "binding_to_the_vacancy_eV": {"r²SCAN": 0.38, "PBEsol": 0.38, "RPBE": 0.37}, "activation_over_the_host's_own_atom_eV": {"r²SCAN": -0.46, "PBEsol": -0.44, "RPBE": -0.43}, "barrier_of_the_host's_own_atom_eV": {"r²SCAN": 0.3, "PBEsol": 0.25, "RPBE": 0.17}, "vacancy's_formation_energy_with_no_guest_eV": {"r²SCAN": 1.45, "PBEsol": 1.59, "RPBE": 1.39}, "log10_of_the_hop's_rate_per_s": {"100 °C": {"r²SCAN": 9.9, "PBEsol": 10.3, "RPBE": 11.5, "spread": 1.6}, "400 °C": {"r²SCAN": 11.5, "PBEsol": 11.7, "RPBE": 12.4, "spread": 0.9}}, "in_r²SCAN": {"with_no_vacancy": {"distance_from_the_site_Å": 0.2, "neighbours": {"Nb": {"count": 7, "shortest_Å": 2.75, "mean_Å": 2.91}, "Ni": {"count": 4, "shortest_Å": 2.45, "mean_Å": 2.59}}, "charge_e": -0.55, "volume_Å³": 20.4, "moment_μB": 0.0}, "at_the_start": {"neighbours": {"Nb": {"count": 7, "shortest_Å": 2.75, "mean_Å": 2.9}, "Ni": {"count": 3, "shortest_Å": 2.43, "mean_Å": 2.55}}, "charge_e": -0.61, "volume_Å³": 21.6, "moment_μB": 0.0, "atoms_near": "Ni -0.71 -0.60 2.25; Ni 2.26 -0.62 -0.98; Ni -2.30 0.47 -1.25; Nb -0.27 2.12 -1.73; Nb 0.18 -2.19 -1.72; Nb -2.50 -1.33 0.54; Nb 1.95 -0.56 2.07; Nb 2.25 1.83 -0.07; Nb 0.07 1.94 2.18; Nb -0.12 -2.93 1.15; Ni -0.96 -0.37 -3.12"}, "at_the_top": {"neighbours": {"Nb": {"count": 7, "shortest_Å": 2.67, "mean_Å": 2.96}, "Ni": {"count": 2, "shortest_Å": 2.38, "mean_Å": 2.42}}, "charge_e": -0.54, "volume_Å³": 21.8, "moment_μB": 0.0, "atoms_near": "Ni -0.12 -1.31 1.99; Ni -1.77 -0.30 -1.68; Nb 0.81 1.38 2.14; Nb 0.38 1.41 -2.23; Nb -2.00 -2.07 0.23; Nb 0.55 -2.42 -1.54; Nb 2.79 1.15 -0.40; Ni -1.88 2.21 -1.07; Nb 2.39 -1.20 1.58; Ni 2.75 -1.15 -1.32; Ni 1.19 3.17 0.12; Nb -2.19 0.24 2.62; Ni -3.49 0.00 0.23"}, "moving_most_across_the_top": "the guest", "at_the_end": {"neighbours": {"Nb": {"count": 4, "shortest_Å": 2.69, "mean_Å": 2.85}, "Ni": {"count": 6, "shortest_Å": 2.44, "mean_Å": 2.56}}, "charge_e": -0.27, "volume_Å³": 19.6, "moment_μB": 0.0, "cell's_moment_μB": 2.2}, "jump_Å": 2.45, "neighbours_left_behind": 5, "other_atoms_that_moved_over_1_Å": [], "band": [[0.0, 0.0], [0.3, 0.04], [0.9, 0.21], [1.5, 0.03], [2.0, -0.35], [2.3, -0.58], [2.5, -0.64]], "moved_with_spin": false, "rise_in_the_cell's_pressure_from_start_to_top_GPa": 0.05, "estimated_change_at_a_relaxed_volume_eV": {"barrier": 0.0}}}], "run_times": ["r²SCAN relaxations and elastic bands in our DFT code, for a hop into a vacancy, 4 runs (99 atoms): 28 to 43 s each on one H200.", "searches for lower electronic states, and single points in r²SCAN, PBEsol and RPBE, in our DFT code, 7 runs (99 to 100 atoms): 40 to 126 s each on one H200.", "a search for paths on the learned potential PET-MAD-S 1.6, 4 runs (99 atoms): 497 to 580 s each on 4 vCPUs (AMD EPYC).", "r²SCAN relaxations and elastic bands in our DFT code, for a hop into a vacancy, 4 runs (99 atoms): 24 to 43 s each on one H100.", "searches for lower electronic states, and single points in r²SCAN, PBEsol and RPBE, in our DFT code, 8 runs (99 to 100 atoms): 41 to 172 s each on one H100.", "r²SCAN relaxations in our DFT code, of a guest on the host's site, 4 runs (100 atoms): 182 to 277 s each on 8 vCPUs (AMD EPYC 9755).", "r²SCAN relaxation of an element's crystal in our DFT code, 3 runs (1 to 2 atoms): 7 to 18 s each on 8 vCPUs (AMD EPYC).", "PBEsol relaxation of an element's crystal in our DFT code, 3 runs (1 to 2 atoms): 7 to 12 s each on 8 vCPUs (AMD EPYC).", "RPBE relaxation of an element's crystal in our DFT code, 3 runs (1 to 2 atoms): 6 to 16 s each on 8 vCPUs (AMD EPYC)."]}